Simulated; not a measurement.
{"formula": "Na4OI2", "space_group": "I4/mmm", "property": "Seebeck coefficient against doping and temperature", "of": {"carriers": "electrons"}, "method": {"name": "Boltzmann equation at a constant relaxation time, on r²SCAN's bands with spin–orbit coupling", "program": "The DFT code and BoltzTraP2 26.3.1", "known_error": "In our only tests with gaps over 1 eV in r²SCAN, on three oxides and TiCoSb, whose gaps reach 2.2 eV, it fell short of all 14 measured coefficients, typically by a third."}, "notes": ["BoltzTraP2 interpolated the bands from 65 k-points that symmetry leaves distinct, and misses further points near the edges by about 1 meV.", "Each mass is that of one parabolic band with as many electrons and the same conductivity or Seebeck coefficient.", "The values without an axis are for grains of all orientations side by side.", "While one sign of carrier conducts, the coefficient depends on how the relaxation time changes with energy, and not on its length. The second set of values has scattering in proportion to the density of states, which in doped crystals missed measurements by more, nearly always falling short, and sometimes had the wrong sign.", "The highest power factor is sought among the dopings of 10¹⁷ to 10²¹ per cm³ that give the coefficient the carriers' own sign, and leave the Fermi level within 0.5 eV of the gap.", "Doping only moves the Fermi level in the static crystal's bands, which is crude at 10²¹ per cm³. Phonon drag and polarons are left out, and whether the crystal can be so doped or so heated isn't calculated.", "The remaining notes are on the crystal's structure and ground state.", "The gap in r²SCAN is typically 20 to 30% too narrow, by our tests."], "caution": "Some of these results are doubtful; see the notes after them.", "structure": {"cell": {"a": 4.642, "c": 15.936}, "sites": [["Na", "4c", 0, 0.5, 0], ["Na", "4e", 0, 0, 0.142], ["O", "2a", 0, 0, 0], ["I", "4e", 0, 0, 0.348]], "relaxed_in": "r²SCAN", "starting_structure": "a measured one from the Crystallography Open Database"}, "values": {"net_doping_per_cm3": [1e+18, 1e+19, 1e+20, 1e+21], "seebeck_coefficient_microvolt_per_K": {"300 K": [-338, -155, -43, null], "600 K": [-428, -235, -83, null], "900 K": [-482, -287, -117, null]}, "seebeck_coefficient_with_scattering_by_density_of_states_microvolt_per_K": {"300 K": [-288, -116, -23, null], "600 K": [-377, -188, -49, null], "900 K": [-429, -236, -74, null]}, "seebeck_coefficient_by_axis_microvolt_per_K": {"a": {"300 K": [-338, -155, -43, null], "600 K": [-428, -235, -82, null], "900 K": [-482, -286, -117, null]}, "c": {"300 K": [-337, -155, -43, null], "600 K": [-428, -236, -83, null], "900 K": [-482, -287, -117, null]}}, "conductivity_over_relaxation_time_1e18_per_ohm_m_s": {"300 K": [0.093, 0.91, 8.3, null], "600 K": [0.089, 0.88, 8.1, null], "900 K": [0.086, 0.85, 7.9, null]}, "conductivity_over_relaxation_time_by_axis_1e18_per_ohm_m_s": {"a": {"300 K": [0.093, 0.92, 8.3, null], "600 K": [0.089, 0.88, 8.1, null], "900 K": [0.086, 0.85, 7.9, null]}, "c": {"300 K": [0.093, 0.91, 8.3, null], "600 K": [0.089, 0.88, 8.1, null], "900 K": [0.086, 0.85, 7.9, null]}}, "fermi_level_above_the_conduction_band_bottom_eV": {"300 K": [-0.03, 0.04, 0.25, null], "600 K": [-0.13, 0.01, 0.24, null], "900 K": [-0.24, -0.05, 0.22, null]}, "conductivity_mass_in_electron_masses": {"300 K": [0.3, 0.31, 0.34, null], "600 K": [0.32, 0.32, 0.35, null], "900 K": [0.33, 0.33, 0.36, null]}, "seebeck_mass_in_electron_masses": {"300 K": [0.3, 0.3, 0.31, null], "600 K": [0.3, 0.3, 0.31, null], "900 K": [0.3, 0.31, 0.31, null]}, "highest_power_factor_over_relaxation_time_1e10_W_per_m_K2_s": {"300 K": 2.2, "600 K": 6.1, "900 K": 11}, "doping_at_that_power_factor_per_cm3": {"300 K": 1e+19, "600 K": 4e+19, "900 K": 7e+19}, "seebeck_coefficient_at_that_power_factor_microvolt_per_K": {"300 K": -129, "600 K": -134, "900 K": -136}, "gap_of_these_bands_eV": 2.98}, "ground_state": {"method": "r²SCAN", "program": "dft", "energy_above_hull_meV_per_atom": 0, "magnetic_order": "none"}, "notes_on_the_results": {"notes": ["The bands have a gap of 2.98 eV, against a gap of 3.01 eV without spin–orbit coupling.", "Within 0.3 eV of their bottom, the conduction bands have minima at Γ (one valley).", "A null Seebeck coefficient at one doping is where the Fermi level would lie over 0.5 eV beyond the gap, which wasn't calculated."]}, "run_times": {"this_property": ["r²SCAN+SOC single point with band energies, 2 runs (7 atoms, 75 k-points): 9 s (bands at 40 k-points) and 10 s (bands at 30 k-points) on 16 vCPUs (AMD EPYC).", "r²SCAN+SOC single point with band energies (7 atoms, 75 k-points, bands at 19 k-points): 13 s on 4 vCPUs (AMD EPYC).", "BoltzTraP2, band interpolation and Boltzmann transport (7 atoms, 5 bands, 65 irreducible k-points): 4 s on 4 vCPUs (Intel Xeon).", "BoltzTraP2, band interpolation and search for valleys (7 atoms, 5 bands, 65 irreducible k-points): 2 s on 4 vCPUs (Intel Xeon).", "Together these used 6.3 vCPU-minutes."]}}